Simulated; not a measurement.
{"formula": "NbVB4", "space_group": "Immm", "property": "altermagnetism and spin splitting", "method": {"name": "r²SCAN", "program": "dft", "known_error": "Its classing of a given order agreed with a second analysis for all 137 antiferromagnets in our tests, so it is as sure as the calculated order and structure."}, "notes": ["The remaining notes are on the crystal's structure and ground state.", "r²SCAN can give a metal moments that are too large, or that the real one lacks, and can choose the wrong order."], "caution": "The crystal's structure or ground state is in some doubt; see the notes after the results.", "structure": {"cell": {"a": 3.047, "b": 5.277, "c": 6.432}, "sites": [["Nb", "2a", 0, 0, 0], ["V", "2c", 0.5, 0.5, 0], ["B", "8l", 0, 0.3335, 0.2471]], "relaxed_in": "r²SCAN", "starting_structure": "a calculated one from the Alexandria database"}, "values": {"is_altermagnet": false, "largest_spin_moment_within_a_sphere_μB": 0.73}, "ground_state": {"method": "r²SCAN", "program": "dft", "energy_above_hull_meV_per_atom": 36, "magnetic_order": "antiferromagnetic"}, "notes_on_the_results": {"notes": ["In the calculated order, spins are opposed in all of the V–V pairs at 3.05 Å. The real crystal's pattern can be another.", "It isn't an altermagnet, since a translation takes one spin's atoms to the other's, which makes the two spins' bands the same at every k-point. None of the orders that were searched is one.", "The remaining notes are on the crystal's structure and ground state.", "Another structure of this formula, one from the Materials Project in space group P6/mmm, lies 21 meV per atom below the crystal."]}}